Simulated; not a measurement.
{"material": "amorphous Y₀.₉Ta₀.₁O₁.₆ on GaN", "family": "amorphous insulators on GaN and silicon carbide", "design": {"channel": "GaN", "host": "Y", "guest": "Ta", "share": 0.1, "nitrogen": 0}, "what": "one periodic stack of amorphous Y₀.₉Ta₀.₁O₁.₆ and GaN(0001), with two interfaces", "formula": "Ga120Ta4Y36H18N120O73", "method": "Quenched from the melt with the learned potential PET-MAD, and partly relaxed in r²SCAN with the channel's inner planes held. The barriers use this stack's line-up, HSE06 edges for the channel, and dielectric-dependent PBE0 edges for the vibrating glass. The channel is two mirrored halves, whose backs are capped with hydrogen and face each other across a gap.", "check_against_measurements": {"summary": "Barriers for holes were compared with 18 photoemission values from three groups, mostly of simple oxides on GaN. A change of insulator within one group's values was 0.63 eV off, against 1.03 eV for predicting no change, but among the metal oxides alone it was hardly better than predicting no change. Barriers for electrons failed the same check (1.6 eV off, no better than no change), and oxynitrides, the interface's own dipole and the other properties are unchecked.", "properties": {"barrier for holes": {"bar": "missed, with an error in a change of 0.63 eV, where 0.5 was allowed and predicting no change gives 1.03", "least_change_taken_as_resolved": "0.65 eV"}}, "failed": {"barrier for electrons": "an error in a change of 1.63 eV, against a bar of 0.50 and 1.60 for predicting no change"}}, "known_limit": "Against 12 measured cases on GaN and SiC, ten of this method's conduction edges were within about 0.8 eV, as often high as low. MgO's was about 3 eV too low, and that of an oxide of Al and Ti 1.5 eV too high. So a change in the barrier for electrons between insulators was no better than predicting none.", "caveats": ["By our own rule, a cell is partly crystallised if its cations' strongest Bragg peak is over half a perfect crystal's. Glassy ones have 0.15 to 0.4 of it, and some lie between.", "The hybrid's gaps of these glasses can miss those of real films by about 2 eV either way. Silica's is 9.9 eV against a measured 8.9 (Afanas'ev and Stesmans, 2000), and MgO's barriers on GaN are 2.3 eV for holes and 0.1 for electrons, against a measured 1.2 and 2.8 (Supardan and colleagues, 2019)."], "quench_ps": 13.8, "partly_crystallised": false, "strongest_bragg_peak_of_the_cations": 0.354, "barriers_ev": {"electrons": 1.01, "holes": 1.567}, "r2scan_gap_at_one_k_point_ev": 2.212, "largest_force_left_ev_angstrom": 0.152, "structure_from_learned_potential": {"lattice_angstrom": [[9.567, 5.524, 0.0], [-9.567, 5.524, 0.0], [0.0, 0.0, 45.764]], "sites_fractional": [["Ga", 0.9952, 0.4982, 0.6124], ["Ga", 0.1675, 0.8336, 0.6148], ["Ga", 0.997, 0.9945, 0.6115], ["Ga", 0.1629, 0.3353, 0.615], ["Ga", 0.3319, 0.6666, 0.61], ["Ga", 0.3283, 0.168, 0.6135], ["Ga", 0.4993, 0.4988, 0.6135], ["Ga", 0.6668, 0.8341, 0.6131], ["Ga", 0.4991, 0.9998, 0.6143], ["Ga", 0.6597, 0.3261, 0.6148], ["Ga", 0.8321, 0.6641, 0.6129], ["Ga", 0.835, 0.1675, 0.6131], ["N", 0.1628, 0.666, 0.5987], ["N", 0.3329, 0.0012, 0.6003], ["N", 0.1622, 0.1685, 0.5996], ["N", 0.331, 0.496, 0.5993], ["N", 0.5011, 0.8361, 0.5988], ["N", 0.4968, 0.3316, 0.5993], ["N", 0.6657, 0.6661, 0.5995], ["N", 0.8332, 0.0005, 0.5985], ["N", 0.6654, 0.1643, 0.5998], ["N", 0.8253, 0.4944, 0.5993], ["N", 0.0, 0.8283, 0.5988], ["N", 0.0001, 0.334, 0.5991], ["Ga", 0.1656, 0.6669, 0.5563], ["Ga", 0.3333, 1.0, 0.5571], ["Ga", 0.1663, 0.1676, 0.5567], ["Ga", 0.3328, 0.4984, 0.5565], ["Ga", 0.501, 0.8347, 0.5563], ["Ga", 0.5, 0.3331, 0.5568], ["Ga", 0.6666, 0.6666, 0.5566], ["Ga", 0.8333, 0.0003, 0.5563], ["Ga", 0.6664, 0.1665, 0.5569], ["Ga", 0.8317, 0.4989, 0.5567], ["Ga", 0.0003, 0.8322, 0.5563], ["Ga", 0.0005, 0.3334, 0.5565], ["N", 0.0, 0.5, 0.5424], ["N", 0.1667, 0.8333, 0.5424], ["N", 0.0, 0.0, 0.5424], ["N", 0.1667, 0.3333, 0.5424], ["N", 0.3333, 0.6667, 0.5424], ["N", 0.3333, 0.1667, 0.5424], ["N", 0.5, 0.5, 0.5424], ["N", 0.6667, 0.8333, 0.5424], ["N", 0.5, 0.0, 0.5424], ["N", 0.6667, 0.3333, 0.5424], ["N", 0.8333, 0.6667, 0.5424], ["N", 0.8333, 0.1667, 0.5424], ["Ga", 0.0, 0.5, 0.4996], ["Ga", 0.1667, 0.8333, 0.4996], ["Ga", 0.0, 0.0, 0.4996], ["Ga", 0.1667, 0.3333, 0.4996], ["Ga", 0.3333, 0.6667, 0.4996], ["Ga", 0.3333, 0.1667, 0.4996], ["Ga", 0.5, 0.5, 0.4996], ["Ga", 0.6667, 0.8333, 0.4996], ["Ga", 0.5, 0.0, 0.4996], ["Ga", 0.6667, 0.3333, 0.4996], ["Ga", 0.8333, 0.6667, 0.4996], ["Ga", 0.8333, 0.1667, 0.4996], ["N", 0.1667, 0.6667, 0.4856], ["N", 0.3333, 1.0, 0.4856], ["N", 0.1667, 0.1667, 0.4856], ["N", 0.3333, 0.5, 0.4856], ["N", 0.5, 0.8333, 0.4856], ["N", 0.5, 0.3333, 0.4856], ["N", 0.6667, 0.6667, 0.4856], ["N", 0.8333, 1.0, 0.4856], ["N", 0.6667, 0.1667, 0.4856], ["N", 0.8333, 0.5, 0.4856], ["N", 0.0, 0.8333, 0.4856], ["N", 1.0, 0.3333, 0.4856], ["Ga", 0.1667, 0.6667, 0.4428], ["Ga", 0.3333, 1.0, 0.4428], ["Ga", 0.1667, 0.1667, 0.4428], ["Ga", 0.3333, 0.5, 0.4428], ["Ga", 0.5, 0.8333, 0.4428], ["Ga", 0.5, 0.3333, 0.4428], ["Ga", 0.6667, 0.6667, 0.4428], ["Ga", 0.8333, 1.0, 0.4428], ["Ga", 0.6667, 0.1667, 0.4428], ["Ga", 0.8333, 0.5, 0.4428], ["Ga", 0.0, 0.8333, 0.4428], ["Ga", 1.0, 0.3333, 0.4428], ["N", 0.0, 0.5, 0.4289], ["N", 0.1667, 0.8333, 0.4289], ["N", 0.0, 0.0, 0.4289], ["N", 0.1667, 0.3333, 0.4289], ["N", 0.3333, 0.6667, 0.4289], ["N", 0.3333, 0.1667, 0.4289], ["N", 0.5, 0.5, 0.4289], ["N", 0.6667, 0.8333, 0.4289], ["N", 0.5, 0.0, 0.4289], ["N", 0.6667, 0.3333, 0.4289], ["N", 0.8333, 0.6667, 0.4289], ["N", 0.8333, 0.1667, 0.4289], ["Ga", 0.0, 0.5, 0.3861], ["Ga", 0.1667, 0.8333, 0.3861], ["Ga", 0.0, 0.0, 0.3861], ["Ga", 0.1667, 0.3333, 0.3861], ["Ga", 0.3333, 0.6667, 0.3861], ["Ga", 0.3333, 0.1667, 0.3861], ["Ga", 0.5, 0.5, 0.3861], ["Ga", 0.6667, 0.8333, 0.3861], ["Ga", 0.5, 0.0, 0.3861], ["Ga", 0.6667, 0.3333, 0.3861], ["Ga", 0.8333, 0.6667, 0.3861], ["Ga", 0.8333, 0.1667, 0.3861], ["N", 0.1667, 0.6667, 0.3721], ["N", 0.3333, 1.0, 0.3721], ["N", 0.1667, 0.1667, 0.3721], ["N", 0.3333, 0.5, 0.3721], ["N", 0.5, 0.8333, 0.3721], ["N", 0.5, 0.3333, 0.3721], ["N", 0.6667, 0.6667, 0.3721], ["N", 0.8333, 1.0, 0.3721], ["N", 0.6667, 0.1667, 0.3721], ["N", 0.8333, 0.5, 0.3721], ["N", 0.0, 0.8333, 0.3721], ["N", 1.0, 0.3333, 0.3721], ["H", 0.3333, 1.0, 0.3498], ["H", 0.1667, 0.1667, 0.3498], ["H", 0.3333, 0.5, 0.3498], ["H", 0.5, 0.8333, 0.3498], ["H", 0.6667, 0.6667, 0.3498], ["H", 0.6667, 0.1667, 0.3498], ["H", 0.8333, 0.5, 0.3498], ["H", 0.0, 0.8333, 0.3498], ["H", 1.0, 0.3333, 0.3498], ["Ga", 0.9993, 0.4929, 0.001], ["Ga", 0.1698, 0.83, 0.9989], ["Ga", 0.9998, 0.9996, 0.9997], ["Ga", 0.1608, 0.3296, 0.9989], ["Ga", 0.3439, 0.6711, 0.9992], ["Ga", 0.3276, 0.1633, 0.9995], ["Ga", 0.4975, 0.4966, 0.9978], ["Ga", 0.6726, 0.8274, 0.9994], ["Ga", 0.4956, 0.9989, 0.0012], ["Ga", 0.6626, 0.3292, 0.0088], ["Ga", 0.8279, 0.6578, 0.9977], ["Ga", 0.824, 0.1568, 0.0006], ["N", 0.1691, 0.6631, 0.0133], ["N", 0.3283, 0.9978, 0.0147], ["N", 0.1641, 0.1657, 0.0143], ["N", 0.3316, 0.4972, 0.0128], ["N", 0.5079, 0.8365, 0.0142], ["N", 0.4961, 0.3307, 0.0141], ["N", 0.6649, 0.6579, 0.0137], ["N", 0.8331, 0.9947, 0.0147], ["N", 0.6625, 0.1634, 0.0158], ["N", 0.8324, 0.4967, 0.0142], ["N", 0.9973, 0.8266, 0.0117], ["N", 0.9933, 0.3249, 0.0144], ["Ga", 0.168, 0.667, 0.0562], ["Ga", 0.3323, 0.9997, 0.0568], ["Ga", 0.1659, 0.1666, 0.0565], ["Ga", 0.3329, 0.4997, 0.0558], ["Ga", 0.5015, 0.8334, 0.0565], ["Ga", 0.497, 0.3333, 0.0574], ["Ga", 0.6664, 0.6655, 0.0562], ["Ga", 0.8334, 0.9987, 0.0567], ["Ga", 0.6665, 0.1644, 0.0583], ["Ga", 0.8353, 0.5021, 0.0576], ["Ga", 0.9999, 0.8327, 0.0555], ["Ga", 0.9996, 0.3319, 0.0567], ["N", 0.0, 0.5, 0.0707], ["N", 0.1667, 0.8333, 0.0707], ["N", 0.0, 0.0, 0.0707], ["N", 0.1667, 0.3333, 0.0707], ["N", 0.3333, 0.6667, 0.0707], ["N", 0.3333, 0.1667, 0.0707], ["N", 0.5, 0.5, 0.0707], ["N", 0.6667, 0.8333, 0.0707], ["N", 0.5, 0.0, 0.0707], ["N", 0.6667, 0.3333, 0.0707], ["N", 0.8333, 0.6667, 0.0707], ["N", 0.8333, 0.1667, 0.0707], ["Ga", 0.0, 0.5, 0.1135], ["Ga", 0.1667, 0.8333, 0.1135], ["Ga", 0.0, 0.0, 0.1135], ["Ga", 0.1667, 0.3333, 0.1135], ["Ga", 0.3333, 0.6667, 0.1135], ["Ga", 0.3333, 0.1667, 0.1135], ["Ga", 0.5, 0.5, 0.1135], ["Ga", 0.6667, 0.8333, 0.1135], ["Ga", 0.5, 0.0, 0.1135], ["Ga", 0.6667, 0.3333, 0.1135], ["Ga", 0.8333, 0.6667, 0.1135], ["Ga", 0.8333, 0.1667, 0.1135], ["N", 0.1667, 0.6667, 0.1275], ["N", 0.3333, 1.0, 0.1275], ["N", 0.1667, 0.1667, 0.1275], ["N", 0.3333, 0.5, 0.1275], ["N", 0.5, 0.8333, 0.1275], ["N", 0.5, 0.3333, 0.1275], ["N", 0.6667, 0.6667, 0.1275], ["N", 0.8333, 1.0, 0.1275], ["N", 0.6667, 0.1667, 0.1275], ["N", 0.8333, 0.5, 0.1275], ["N", 0.0, 0.8333, 0.1275], ["N", 1.0, 0.3333, 0.1275], ["Ga", 0.1667, 0.6667, 0.1703], ["Ga", 0.3333, 1.0, 0.1703], ["Ga", 0.1667, 0.1667, 0.1703], ["Ga", 0.3333, 0.5, 0.1703], ["Ga", 0.5, 0.8333, 0.1703], ["Ga", 0.5, 0.3333, 0.1703], ["Ga", 0.6667, 0.6667, 0.1703], ["Ga", 0.8333, 1.0, 0.1703], ["Ga", 0.6667, 0.1667, 0.1703], ["Ga", 0.8333, 0.5, 0.1703], ["Ga", 0.0, 0.8333, 0.1703], ["Ga", 1.0, 0.3333, 0.1703], ["N", 0.0, 0.5, 0.1842], ["N", 0.1667, 0.8333, 0.1842], ["N", 0.0, 0.0, 0.1842], ["N", 0.1667, 0.3333, 0.1842], ["N", 0.3333, 0.6667, 0.1842], ["N", 0.3333, 0.1667, 0.1842], ["N", 0.5, 0.5, 0.1842], ["N", 0.6667, 0.8333, 0.1842], ["N", 0.5, 0.0, 0.1842], ["N", 0.6667, 0.3333, 0.1842], ["N", 0.8333, 0.6667, 0.1842], ["N", 0.8333, 0.1667, 0.1842], ["Ga", 0.0, 0.5, 0.227], ["Ga", 0.1667, 0.8333, 0.227], ["Ga", 0.0, 0.0, 0.227], ["Ga", 0.1667, 0.3333, 0.227], ["Ga", 0.3333, 0.6667, 0.227], ["Ga", 0.3333, 0.1667, 0.227], ["Ga", 0.5, 0.5, 0.227], ["Ga", 0.6667, 0.8333, 0.227], ["Ga", 0.5, 0.0, 0.227], ["Ga", 0.6667, 0.3333, 0.227], ["Ga", 0.8333, 0.6667, 0.227], ["Ga", 0.8333, 0.1667, 0.227], ["N", 0.1667, 0.6667, 0.241], ["N", 0.3333, 1.0, 0.241], ["N", 0.1667, 0.1667, 0.241], ["N", 0.3333, 0.5, 0.241], ["N", 0.5, 0.8333, 0.241], ["N", 0.5, 0.3333, 0.241], ["N", 0.6667, 0.6667, 0.241], ["N", 0.8333, 1.0, 0.241], ["N", 0.6667, 0.1667, 0.241], ["N", 0.8333, 0.5, 0.241], ["N", 0.0, 0.8333, 0.241], ["N", 1.0, 0.3333, 0.241], ["H", 0.3333, 1.0, 0.2633], ["H", 0.1667, 0.1667, 0.2633], ["H", 0.3333, 0.5, 0.2633], ["H", 0.5, 0.8333, 0.2633], ["H", 0.6667, 0.6667, 0.2633], ["H", 0.6667, 0.1667, 0.2633], ["H", 0.8333, 0.5, 0.2633], ["H", 0.0, 0.8333, 0.2633], ["H", 1.0, 0.3333, 0.2633], ["Y", 0.1655, 0.7045, 0.8078], ["O", 0.6897, 0.854, 0.6528], ["O", 0.1666, 0.6068, 0.6995], ["O", 0.3427, 0.6694, 0.6493], ["O", 0.1567, 0.5154, 0.7924], ["Y", 0.0104, 0.6611, 0.6801], ["Y", 0.9574, 0.704, 0.8726], ["O", 0.1779, 0.8285, 0.9579], ["O", 0.5574, 0.679, 0.8457], ["O", 0.14, 0.3221, 0.9589], ["O", 0.5015, 0.9959, 0.9], ["O", 0.7226, 0.1526, 0.7775], ["Y", 0.0702, 0.3694, 0.8749], ["O", 0.5897, 0.4003, 0.8272], ["O", 0.1943, 0.0506, 0.779], ["Y", 0.9511, 0.1507, 0.9356], ["Y", 0.8024, 0.091, 0.8153], ["O", 0.3769, 0.9596, 0.7196], ["O", 0.655, 0.0097, 0.8529], ["O", 0.6836, 0.6647, 0.7125], ["O", 0.9772, 0.1164, 0.786], ["O", 0.1824, 0.8282, 0.6554], ["Y", 0.1863, 0.0857, 0.8724], ["Y", 0.1672, 0.9225, 0.7405], ["O", 0.1637, 0.1476, 0.828], ["Y", 0.3519, 0.5274, 0.6779], ["O", 0.2414, 0.131, 0.7143], ["O", 0.8387, 0.4931, 0.7106], ["O", 0.4852, 0.0111, 0.962], ["O", 0.9859, 0.8024, 0.7124], ["O", 0.539, 0.3254, 0.7132], ["Y", 0.3592, 0.0447, 0.9305], ["Y", 0.8769, 0.1203, 0.743], ["Y", 0.1188, 0.1436, 0.6778], ["O", 0.7925, 0.473, 0.7748], ["Y", 0.9986, 0.833, 0.937], ["O", 0.9923, 0.4866, 0.9612], ["Y", 0.1508, 0.3261, 0.8066], ["O", 0.1391, 0.7277, 0.7616], ["O", 0.9528, 0.2872, 0.833], ["Ta", 0.6954, 0.1536, 0.8903], ["O", 0.4991, 0.7607, 0.7002], ["Ta", 0.5506, 0.7102, 0.7371], ["O", 0.7402, 0.5286, 0.8945], ["O", 0.3842, 0.9287, 0.8045], ["Ta", 0.0259, 0.9685, 0.8057], ["O", 0.3167, 0.7146, 0.856], ["O", 0.4874, 0.1886, 0.7653], ["Y", 0.53, 0.5412, 0.8088], ["Ta", 0.3962, 0.604, 0.8733], ["Y", 0.3791, 0.1704, 0.8068], ["O", 0.8426, 0.1778, 0.6534], ["Y", 0.7274, 0.8649, 0.8709], ["O", 0.3774, 0.5039, 0.7271], ["Y", 0.7993, 0.4002, 0.8184], ["O", 0.3048, 0.1678, 0.6535], ["O", 0.2426, 0.5267, 0.903], ["O", 0.6958, 0.2593, 0.8575], ["O", 0.9707, 0.4882, 0.652], ["O", 0.4962, 0.4849, 0.9577], ["Y", 0.4297, 0.9407, 0.8522], ["O", 0.6818, 0.8039, 0.9595], ["Y", 0.836, 0.8326, 0.6808], ["Y", 0.4375, 0.1432, 0.6825], ["Y", 0.687, 0.0145, 0.6793], ["O", 0.8535, 0.8084, 0.8987], ["Y", 0.5766, 0.903, 0.9395], ["O", 0.324, 0.1769, 0.9601], ["Y", 0.3748, 0.3037, 0.7424], ["O", 0.3878, 0.1158, 0.852], ["O", 0.6219, 0.3005, 0.6548], ["O", 0.3572, 0.2086, 0.9025], ["Y", 0.5494, 0.3423, 0.8763], ["O", 0.0441, 0.3328, 0.7301], ["O", 0.7785, 0.1167, 0.9623], ["O", 0.2765, 0.4456, 0.8475], ["O", 0.1556, 0.3435, 0.6585], ["O", 0.3548, 0.359, 0.7886], ["O", 0.6299, 0.2525, 0.9142], ["O", 0.8859, 0.2975, 0.9043], ["O", 0.1517, 0.9123, 0.9003], ["Y", 0.1897, 0.5577, 0.7451], ["O", 0.0008, 0.9714, 0.651], ["Y", 0.6964, 0.3061, 0.7429], ["O", 0.9704, 0.5798, 0.8363], ["Y", 0.8286, 0.4502, 0.9285], ["O", 0.7497, 0.1828, 0.713], ["O", 0.6246, 0.6342, 0.7677], ["Y", 0.1785, 0.6292, 0.9377], ["O", 0.9989, 0.0039, 0.9591], ["O", 0.3749, 0.7065, 0.9598], ["O", 0.0165, 0.6198, 0.9081], ["O", 0.6668, 0.9068, 0.7458], ["O", 0.9006, 0.0384, 0.7014], ["Y", 0.3124, 0.3406, 0.9307], ["Y", 0.6627, 0.4819, 0.6796], ["O", 0.4998, 0.0006, 0.6567], ["Y", 0.8302, 0.6524, 0.7473], ["O", 0.8206, 0.6312, 0.9566], ["Y", 0.3402, 0.8089, 0.6811], ["O", 0.8338, 0.6591, 0.6543], ["O", 0.4111, 0.7245, 0.7601], ["O", 0.9446, 0.8351, 0.7756], ["O", 0.7605, 0.026, 0.9054], ["O", 0.0796, 0.8724, 0.8338], ["O", 0.8637, 0.9357, 0.8307], ["Y", 0.6447, 0.6343, 0.9263], ["O", 0.4645, 0.485, 0.8939], ["Y", 0.9517, 0.3469, 0.6858], ["Y", 0.4936, 0.9639, 0.7621], ["O", 0.1016, 0.2124, 0.8965], ["O", 0.5393, 0.7472, 0.9012], ["O", 0.5017, 0.4993, 0.6543]]}, "structure_after_r2scan": {"lattice_angstrom": [[9.567, 5.524, 0.0], [-9.567, 5.524, 0.0], [0.0, 0.0, 45.764]], "sites_fractional": [["Ga", 0.9957, 0.4997, 0.6126], ["Ga", 0.1678, 0.8346, 0.6146], ["Ga", 0.9985, 0.9972, 0.6111], ["Ga", 0.164, 0.337, 0.6145], ["Ga", 0.3329, 0.6688, 0.61], ["Ga", 0.3303, 0.1692, 0.6132], ["Ga", 0.4997, 0.5004, 0.6136], ["Ga", 0.6682, 0.8366, 0.6136], ["Ga", 0.5008, 0.002, 0.6144], ["Ga", 0.6613, 0.3295, 0.615], ["Ga", 0.8334, 0.6665, 0.613], ["Ga", 0.8345, 0.168, 0.6134], ["N", 0.1633, 0.667, 0.5987], ["N", 0.334, 0.0021, 0.6002], ["N", 0.1643, 0.1706, 0.5994], ["N", 0.332, 0.4983, 0.5993], ["N", 0.5027, 0.8383, 0.5989], ["N", 0.4982, 0.3338, 0.5993], ["N", 0.6666, 0.6683, 0.5998], ["N", 0.834, 0.0021, 0.5985], ["N", 0.6662, 0.1669, 0.5999], ["N", 0.8268, 0.4969, 0.5994], ["N", 0.0009, 0.8304, 0.5987], ["N", 0.0001, 0.3351, 0.5993], ["Ga", 0.1655, 0.6669, 0.5564], ["Ga", 0.3336, 0.0, 0.5571], ["Ga", 0.1667, 0.168, 0.5566], ["Ga", 0.333, 0.4987, 0.5565], ["Ga", 0.5014, 0.8352, 0.5564], ["Ga", 0.5002, 0.3336, 0.5568], ["Ga", 0.6667, 0.667, 0.5568], ["Ga", 0.8332, 0.0005, 0.5563], ["Ga", 0.6664, 0.1669, 0.557], ["Ga", 0.8318, 0.4992, 0.5568], ["Ga", 0.0004, 0.8323, 0.5563], ["Ga", 0.0004, 0.3334, 0.5566], ["N", 0.0, 0.5, 0.5424], ["N", 0.1667, 0.8333, 0.5424], ["N", 0.0, 0.0, 0.5424], ["N", 0.1667, 0.3333, 0.5424], ["N", 0.3333, 0.6667, 0.5424], ["N", 0.3333, 0.1667, 0.5424], ["N", 0.5, 0.5, 0.5424], ["N", 0.6667, 0.8333, 0.5424], ["N", 0.5, 0.0, 0.5424], ["N", 0.6667, 0.3333, 0.5424], ["N", 0.8333, 0.6667, 0.5424], ["N", 0.8333, 0.1667, 0.5424], ["Ga", 0.0, 0.5, 0.4996], ["Ga", 0.1667, 0.8333, 0.4996], ["Ga", 0.0, 0.0, 0.4996], ["Ga", 0.1667, 0.3333, 0.4996], ["Ga", 0.3333, 0.6667, 0.4996], ["Ga", 0.3333, 0.1667, 0.4996], ["Ga", 0.5, 0.5, 0.4996], ["Ga", 0.6667, 0.8333, 0.4996], ["Ga", 0.5, 0.0, 0.4996], ["Ga", 0.6667, 0.3333, 0.4996], ["Ga", 0.8333, 0.6667, 0.4996], ["Ga", 0.8333, 0.1667, 0.4996], ["N", 0.1667, 0.6667, 0.4856], ["N", 0.3333, 1.0, 0.4856], ["N", 0.1667, 0.1667, 0.4856], ["N", 0.3333, 0.5, 0.4856], ["N", 0.5, 0.8333, 0.4856], ["N", 0.5, 0.3333, 0.4856], ["N", 0.6667, 0.6667, 0.4856], ["N", 0.8333, 1.0, 0.4856], ["N", 0.6667, 0.1667, 0.4856], ["N", 0.8333, 0.5, 0.4856], ["N", 0.0, 0.8333, 0.4856], ["N", 1.0, 0.3333, 0.4856], ["Ga", 0.1667, 0.6667, 0.4428], ["Ga", 0.3333, 1.0, 0.4428], ["Ga", 0.1667, 0.1667, 0.4428], ["Ga", 0.3333, 0.5, 0.4428], ["Ga", 0.5, 0.8333, 0.4428], ["Ga", 0.5, 0.3333, 0.4428], ["Ga", 0.6667, 0.6667, 0.4428], ["Ga", 0.8333, 1.0, 0.4428], ["Ga", 0.6667, 0.1667, 0.4428], ["Ga", 0.8333, 0.5, 0.4428], ["Ga", 0.0, 0.8333, 0.4428], ["Ga", 1.0, 0.3333, 0.4428], ["N", 0.0, 0.5, 0.4289], ["N", 0.1667, 0.8333, 0.4289], ["N", 0.0, 0.0, 0.4289], ["N", 0.1667, 0.3333, 0.4289], ["N", 0.3333, 0.6667, 0.4289], ["N", 0.3333, 0.1667, 0.4289], ["N", 0.5, 0.5, 0.4289], ["N", 0.6667, 0.8333, 0.4289], ["N", 0.5, 0.0, 0.4289], ["N", 0.6667, 0.3333, 0.4289], ["N", 0.8333, 0.6667, 0.4289], ["N", 0.8333, 0.1667, 0.4289], ["Ga", 0.0, 0.5, 0.3861], ["Ga", 0.1667, 0.8333, 0.3861], ["Ga", 0.0, 0.0, 0.3861], ["Ga", 0.1667, 0.3333, 0.3861], ["Ga", 0.3333, 0.6667, 0.3861], ["Ga", 0.3333, 0.1667, 0.3861], ["Ga", 0.5, 0.5, 0.3861], ["Ga", 0.6667, 0.8333, 0.3861], ["Ga", 0.5, 0.0, 0.3861], ["Ga", 0.6667, 0.3333, 0.3861], ["Ga", 0.8333, 0.6667, 0.3861], ["Ga", 0.8333, 0.1667, 0.3861], ["N", 0.1667, 0.6667, 0.3721], ["N", 0.3333, 1.0, 0.3721], ["N", 0.1667, 0.1667, 0.3721], ["N", 0.3333, 0.5, 0.3721], ["N", 0.5, 0.8333, 0.3721], ["N", 0.5, 0.3333, 0.3721], ["N", 0.6667, 0.6667, 0.3721], ["N", 0.8333, 1.0, 0.3721], ["N", 0.6667, 0.1667, 0.3721], ["N", 0.8333, 0.5, 0.3721], ["N", 0.0, 0.8333, 0.3721], ["N", 1.0, 0.3333, 0.3721], ["H", 0.3333, 1.0, 0.3498], ["H", 0.1667, 0.1667, 0.3498], ["H", 0.3333, 0.5, 0.3498], ["H", 0.5, 0.8333, 0.3498], ["H", 0.6667, 0.6667, 0.3498], ["H", 0.6667, 0.1667, 0.3498], ["H", 0.8333, 0.5, 0.3498], ["H", 0.0, 0.8333, 0.3498], ["H", 1.0, 0.3333, 0.3498], ["Ga", 0.0035, 0.4968, 1.0], ["Ga", 0.1722, 0.8332, 0.9983], ["Ga", 0.0022, 0.0049, 0.9999], ["Ga", 0.1644, 0.3332, 0.9987], ["Ga", 0.347, 0.6741, 0.9989], ["Ga", 0.3298, 0.1663, 0.9991], ["Ga", 0.5004, 0.4991, 0.9976], ["Ga", 0.6756, 0.8294, 0.9995], ["Ga", 0.4979, 0.0014, 0.0009], ["Ga", 0.6648, 0.3313, 0.0084], ["Ga", 0.8316, 0.6609, 0.9972], ["Ga", 0.8266, 0.1598, 0.0003], ["N", 0.1721, 0.6668, 0.013], ["N", 0.3306, 0.0003, 0.0143], ["N", 0.1672, 0.1693, 0.0144], ["N", 0.335, 0.5006, 0.0127], ["N", 0.5108, 0.839, 0.014], ["N", 0.4982, 0.3329, 0.014], ["N", 0.6683, 0.6599, 0.0136], ["N", 0.835, 0.9978, 0.0148], ["N", 0.6648, 0.1656, 0.0156], ["N", 0.8356, 0.4992, 0.0135], ["N", 0.0001, 0.8307, 0.0113], ["N", 0.9961, 0.3286, 0.0139], ["Ga", 0.1685, 0.6675, 0.0559], ["Ga", 0.3324, 1.0, 0.0565], ["Ga", 0.1664, 0.1672, 0.0565], ["Ga", 0.3333, 0.5001, 0.0557], ["Ga", 0.5018, 0.8338, 0.0564], ["Ga", 0.4972, 0.3335, 0.0572], ["Ga", 0.6668, 0.6656, 0.0561], ["Ga", 0.8334, 0.9992, 0.0568], ["Ga", 0.6666, 0.1646, 0.0581], ["Ga", 0.8358, 0.5025, 0.0572], ["Ga", 0.0002, 0.8332, 0.0554], ["Ga", 0.9999, 0.3324, 0.0564], ["N", 0.0, 0.5, 0.0707], ["N", 0.1667, 0.8333, 0.0707], ["N", 0.0, 0.0, 0.0707], ["N", 0.1667, 0.3333, 0.0707], ["N", 0.3333, 0.6667, 0.0707], ["N", 0.3333, 0.1667, 0.0707], ["N", 0.5, 0.5, 0.0707], ["N", 0.6667, 0.8333, 0.0707], ["N", 0.5, 0.0, 0.0707], ["N", 0.6667, 0.3333, 0.0707], ["N", 0.8333, 0.6667, 0.0707], ["N", 0.8333, 0.1667, 0.0707], ["Ga", 0.0, 0.5, 0.1135], ["Ga", 0.1667, 0.8333, 0.1135], ["Ga", 0.0, 0.0, 0.1135], ["Ga", 0.1667, 0.3333, 0.1135], ["Ga", 0.3333, 0.6667, 0.1135], ["Ga", 0.3333, 0.1667, 0.1135], ["Ga", 0.5, 0.5, 0.1135], ["Ga", 0.6667, 0.8333, 0.1135], ["Ga", 0.5, 0.0, 0.1135], ["Ga", 0.6667, 0.3333, 0.1135], ["Ga", 0.8333, 0.6667, 0.1135], ["Ga", 0.8333, 0.1667, 0.1135], ["N", 0.1667, 0.6667, 0.1275], ["N", 0.3333, 1.0, 0.1275], ["N", 0.1667, 0.1667, 0.1275], ["N", 0.3333, 0.5, 0.1275], ["N", 0.5, 0.8333, 0.1275], ["N", 0.5, 0.3333, 0.1275], ["N", 0.6667, 0.6667, 0.1275], ["N", 0.8333, 1.0, 0.1275], ["N", 0.6667, 0.1667, 0.1275], ["N", 0.8333, 0.5, 0.1275], ["N", 0.0, 0.8333, 0.1275], ["N", 1.0, 0.3333, 0.1275], ["Ga", 0.1667, 0.6667, 0.1703], ["Ga", 0.3333, 1.0, 0.1703], ["Ga", 0.1667, 0.1667, 0.1703], ["Ga", 0.3333, 0.5, 0.1703], ["Ga", 0.5, 0.8333, 0.1703], ["Ga", 0.5, 0.3333, 0.1703], ["Ga", 0.6667, 0.6667, 0.1703], ["Ga", 0.8333, 1.0, 0.1703], ["Ga", 0.6667, 0.1667, 0.1703], ["Ga", 0.8333, 0.5, 0.1703], ["Ga", 0.0, 0.8333, 0.1703], ["Ga", 1.0, 0.3333, 0.1703], ["N", 0.0, 0.5, 0.1842], ["N", 0.1667, 0.8333, 0.1842], ["N", 0.0, 0.0, 0.1842], ["N", 0.1667, 0.3333, 0.1842], ["N", 0.3333, 0.6667, 0.1842], ["N", 0.3333, 0.1667, 0.1842], ["N", 0.5, 0.5, 0.1842], ["N", 0.6667, 0.8333, 0.1842], ["N", 0.5, 0.0, 0.1842], ["N", 0.6667, 0.3333, 0.1842], ["N", 0.8333, 0.6667, 0.1842], ["N", 0.8333, 0.1667, 0.1842], ["Ga", 0.0, 0.5, 0.227], ["Ga", 0.1667, 0.8333, 0.227], ["Ga", 0.0, 0.0, 0.227], ["Ga", 0.1667, 0.3333, 0.227], ["Ga", 0.3333, 0.6667, 0.227], ["Ga", 0.3333, 0.1667, 0.227], ["Ga", 0.5, 0.5, 0.227], ["Ga", 0.6667, 0.8333, 0.227], ["Ga", 0.5, 0.0, 0.227], ["Ga", 0.6667, 0.3333, 0.227], ["Ga", 0.8333, 0.6667, 0.227], ["Ga", 0.8333, 0.1667, 0.227], ["N", 0.1667, 0.6667, 0.241], ["N", 0.3333, 1.0, 0.241], ["N", 0.1667, 0.1667, 0.241], ["N", 0.3333, 0.5, 0.241], ["N", 0.5, 0.8333, 0.241], ["N", 0.5, 0.3333, 0.241], ["N", 0.6667, 0.6667, 0.241], ["N", 0.8333, 1.0, 0.241], ["N", 0.6667, 0.1667, 0.241], ["N", 0.8333, 0.5, 0.241], ["N", 0.0, 0.8333, 0.241], ["N", 1.0, 0.3333, 0.241], ["H", 0.3333, 1.0, 0.2633], ["H", 0.1667, 0.1667, 0.2633], ["H", 0.3333, 0.5, 0.2633], ["H", 0.5, 0.8333, 0.2633], ["H", 0.6667, 0.6667, 0.2633], ["H", 0.6667, 0.1667, 0.2633], ["H", 0.8333, 0.5, 0.2633], ["H", 0.0, 0.8333, 0.2633], ["H", 1.0, 0.3333, 0.2633], ["Y", 0.1652, 0.7211, 0.8054], ["O", 0.6945, 0.8608, 0.6533], ["O", 0.172, 0.6097, 0.6992], ["O", 0.3448, 0.6748, 0.6492], ["O", 0.162, 0.5289, 0.7922], ["Y", 0.0115, 0.6612, 0.681], ["Y", 0.975, 0.7102, 0.8731], ["O", 0.1795, 0.8338, 0.957], ["O", 0.5683, 0.6869, 0.8459], ["O", 0.1473, 0.3292, 0.9588], ["O", 0.5086, 0.0014, 0.8997], ["O", 0.7348, 0.1634, 0.7778], ["Y", 0.078, 0.4034, 0.8767], ["O", 0.5967, 0.405, 0.8272], ["O", 0.2086, 0.0733, 0.7777], ["Y", 0.9605, 0.1647, 0.9346], ["Y", 0.817, 0.1086, 0.8165], ["O", 0.3879, 0.9701, 0.7192], ["O", 0.6619, 0.0148, 0.8529], ["O", 0.691, 0.6777, 0.7122], ["O", 0.9896, 0.1332, 0.7867], ["O", 0.181, 0.8274, 0.655], ["Y", 0.1917, 0.0955, 0.8728], ["Y", 0.1751, 0.9356, 0.7402], ["O", 0.1797, 0.1612, 0.828], ["Y", 0.3527, 0.5348, 0.6783], ["O", 0.2527, 0.1397, 0.7137], ["O", 0.8395, 0.5088, 0.7118], ["O", 0.4903, 0.0142, 0.9617], ["O", 0.9958, 0.8149, 0.7117], ["O", 0.5446, 0.3347, 0.7138], ["Y", 0.3663, 0.0511, 0.9303], ["Y", 0.8875, 0.1329, 0.7433], ["Y", 0.1286, 0.1494, 0.6775], ["O", 0.7949, 0.486, 0.7751], ["Y", 0.0022, 0.8496, 0.9377], ["O", 0.0048, 0.5004, 0.96], ["Y", 0.1645, 0.3447, 0.8086], ["O", 0.1435, 0.7363, 0.7593], ["O", 0.9671, 0.306, 0.834], ["Ta", 0.7014, 0.1557, 0.8899], ["O", 0.4979, 0.7629, 0.6993], ["Ta", 0.5563, 0.7202, 0.7365], ["O", 0.759, 0.538, 0.894], ["O", 0.387, 0.9331, 0.8043], ["Ta", 0.0408, 0.9869, 0.8052], ["O", 0.3288, 0.7235, 0.8605], ["O", 0.4969, 0.1964, 0.7655], ["Y", 0.5473, 0.5546, 0.8086], ["Ta", 0.4095, 0.6117, 0.8746], ["Y", 0.3916, 0.1848, 0.8076], ["O", 0.8392, 0.1758, 0.6535], ["Y", 0.7388, 0.872, 0.8708], ["O", 0.3874, 0.5137, 0.7275], ["Y", 0.8067, 0.4104, 0.818], ["O", 0.3115, 0.1701, 0.6532], ["O", 0.2638, 0.5295, 0.9057], ["O", 0.7062, 0.2643, 0.857], ["O", 0.9728, 0.4899, 0.6523], ["O", 0.5038, 0.4895, 0.9576], ["Y", 0.435, 0.9461, 0.852], ["O", 0.6905, 0.8087, 0.9598], ["Y", 0.8461, 0.8437, 0.6807], ["Y", 0.4473, 0.1529, 0.6828], ["Y", 0.6874, 0.0157, 0.6816], ["O", 0.8656, 0.8154, 0.8984], ["Y", 0.5877, 0.9098, 0.9396], ["O", 0.3255, 0.1793, 0.9597], ["Y", 0.3788, 0.3075, 0.7435], ["O", 0.3969, 0.1236, 0.8524], ["O", 0.6272, 0.3122, 0.655], ["O", 0.3628, 0.2142, 0.9023], ["Y", 0.5594, 0.3476, 0.8765], ["O", 0.0555, 0.3414, 0.7297], ["O", 0.7848, 0.1243, 0.9618], ["O", 0.2835, 0.459, 0.8486], ["O", 0.1579, 0.346, 0.6579], ["O", 0.3685, 0.3756, 0.7893], ["O", 0.6385, 0.259, 0.9138], ["O", 0.8895, 0.2965, 0.9045], ["O", 0.155, 0.911, 0.8998], ["Y", 0.1995, 0.5657, 0.7451], ["O", 0.0068, 0.9799, 0.6504], ["Y", 0.7057, 0.3197, 0.7427], ["O", 0.9745, 0.5952, 0.8343], ["Y", 0.8404, 0.4528, 0.9268], ["O", 0.761, 0.1971, 0.7129], ["O", 0.6381, 0.6568, 0.7679], ["Y", 0.1908, 0.6424, 0.9365], ["O", 0.0027, 0.0163, 0.9594], ["O", 0.3818, 0.712, 0.9596], ["O", 0.0344, 0.586, 0.9003], ["O", 0.6726, 0.9216, 0.7415], ["O", 0.912, 0.0523, 0.7011], ["Y", 0.3185, 0.351, 0.9297], ["Y", 0.6635, 0.4927, 0.6803], ["O", 0.5045, 0.0062, 0.6568], ["Y", 0.8388, 0.6673, 0.7471], ["O", 0.8334, 0.6406, 0.9557], ["Y", 0.3413, 0.8151, 0.6809], ["O", 0.8377, 0.6652, 0.6545], ["O", 0.4203, 0.7385, 0.7598], ["O", 0.9627, 0.8542, 0.7747], ["O", 0.7681, 0.0302, 0.905], ["O", 0.0939, 0.8848, 0.8321], ["O", 0.8794, 0.9523, 0.8309], ["Y", 0.6552, 0.6388, 0.9264], ["O", 0.4817, 0.4918, 0.8937], ["Y", 0.9612, 0.3451, 0.6845], ["Y", 0.5028, 0.9773, 0.762], ["O", 0.1097, 0.2265, 0.8959], ["O", 0.5553, 0.7542, 0.9019], ["O", 0.5001, 0.5031, 0.6544]]}, "definitions": "The barrier for holes is the channel's valence edge less the insulator's, and that for electrons is the insulator's conduction edge less the channel's. By our own rule, the glass's valence edge passes over one filled level for every 20 anions, which in oxides usually puts it 0.2 to 0.7 eV under the highest, and with nitrogen can put it further. Its conduction edge passes over up to as many empty levels that are spread over fewer than ten atoms.", "run_times": ["r²SCAN and HSE06 on the channel's crystal (4 atoms): 11 s on 16 vCPUs (Intel Xeon).", "melt, quench and vibrations of the glass with PET-MAD, 6 runs (99 atoms): 1,136 to 1,350 s each on 4 vCPUs (AMD EPYC, Intel Xeon).", "r²SCAN relaxation of the glass in the DFT code, 6 runs (99 atoms): 85 to 481 s each on 16 vCPUs (AMD EPYC, Intel Xeon).", "levels of the glass in the DFT code, once with HSE06 and twice with dielectric-dependent PBE0, 6 runs (99 atoms): 173 to 335 s each on 16 vCPUs (AMD EPYC).", "melt and quench of the insulator on the channel with PET-MAD, 10 runs (281 atoms): 1,402 to 5,610 s each on 16 vCPUs (AMD EPYC).", "r²SCAN relaxation of the stack in the DFT code, 10 runs (371 atoms): 332 to 709 s each on 16 vCPUs (AMD EPYC, Intel Xeon)."]}